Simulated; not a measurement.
{"formula": "Ni5SiSb", "space_group": "P4/mmm", "property": "plasma frequency and Fermi velocity", "method": {"name": "r²SCAN", "program": "The DFT code and BoltzTraP2 26.3.1", "known_error": "In our tests on 28 metals, its plasma frequencies missed the measured ones by 13% in the median and were mostly too high, most of all in the magnets Fe and FeSn, at 1.7 and 2.6 times the measured."}, "notes": ["BoltzTraP2 interpolated the bands from 220 irreducible k-points. The sums over the Fermi surface are at 300 K, without spin–orbit coupling. The plasma frequency is Drude's, unscreened. All electrons are taken to have one mean free path λ, which isn't calculated. Correlations that make electrons heavier are left out."], "structure": {"cell": {"a": 3.714, "c": 6.265}, "sites": [["Ni", "1a", 0, 0, 0], ["Ni", "4i", 0, 0.5, 0.2908], ["Si", "1b", 0, 0, 0.5], ["Sb", "1c", 0.5, 0.5, 0]], "relaxed_in": "r²SCAN", "starting_structure": "a calculated one from the Alexandria database"}, "values": {"plasma_frequency_eV": 3.8, "rms_fermi_velocity_1e5_m_per_s": 3.84, "resistivity_times_mean_free_path_1e-16_ohm_m2": 14.0, "lowest_plasma_frequency_eV": 3.77, "highest_plasma_frequency_eV": 3.81, "resistivity_times_mean_free_path_along_best_axis_1e-16_ohm_m2": 14.0, "resistivity_times_mean_free_path_along_worst_axis_1e-16_ohm_m2": 14.1}, "ground_state": {"method": "r²SCAN", "program": "dft", "energy_above_hull_meV_per_atom": 60, "magnetic_order": "none"}, "notes_on_the_results": {"notes": ["The plasma frequency is 3.81 eV in the ab plane and 3.77 along c, with a root mean square of 3.80. On their own k-mesh, these sums have 0.46 states per eV and atom at the Fermi level.", "The resistivity times λ is 14.0 × 10⁻¹⁶ Ω m² in the ab plane and 14.1 along c, with a harmonic mean of 14.0."]}, "run_times": {"this_property": ["r²SCAN single point with band energies, 3 runs (7 atoms, 512 k-points): from 13 s (bands at 90 k-points) to 27 s (bands at 320 k-points) on 4 vCPUs (AMD EPYC), summing to 56 s.", "BoltzTraP2, band interpolation and Boltzmann transport, 2 runs (7 atoms, 6 bands): 5 s (90 irreducible k-points) and 6 s (220 irreducible k-points) on 4 vCPUs (AMD EPYC).", "Together these used 4.5 vCPU-minutes."]}}